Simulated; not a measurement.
{"formula": "LiCO2Br", "space_group": "Pmmn", "property": "refractive index and optical absorption", "method": {"name": "r²SCAN+rVV10 by independent particles, moved to HSE06's gap, without excitons, local fields, phonons or spin–orbit coupling", "program": "dft", "known_error": "In our tests on 54 crystals with direct gaps over 1.2 eV, it missed the refractive index measured below the gap by 3% on average, while Abbe numbers were about a quarter too high, and absorption near the edge was often only half the measured."}, "notes": ["Local fields would lower the index and the absorption most for light polarised perpendicular to its layers. In our tests on four layered semiconductors, that index less the one within the layers was 0.2 to 0.6 too high, so a large birefringence may be half the real one, and a small one many times too small or of the wrong sign.", "The remaining notes are on the crystal's structure and ground state.", "The gap in r²SCAN+rVV10 is typically 20 to 30% too narrow, by our tests."], "caution": "Some of these results are doubtful; see the notes after them.", "structure": {"origin_choice": 2, "cell": {"a": 4.983, "b": 5.242, "c": 6.595}, "sites": [["Li", "2a", 0.25, 0.25, 0.1072], ["C", "2b", 0.25, 0.75, 0.6142], ["O", "4f", 0.5173, 0.25, 0.3862], ["Br", "2b", 0.25, 0.75, 0.0997]], "relaxed_in": "r²SCAN+rVV10", "starting_structure": "a calculated one from the Alexandria database"}, "values": {"refractive_index_at_long_wavelengths": 1.64, "electronic_permittivity": 2.7, "refractive_index_at_589_nm": 1.66, "refractive_index_at_589_nm_by_polarisation": {"along a": 1.82, "along b": 1.58, "along c": 1.58}, "birefringence_at_long_wavelengths": 0.229, "birefringence_at_589_nm": 0.238, "abbe_number": 43, "onset_of_direct_absorption_at_1_per_μm_eV": 5.73, "onset_above_band_gap_eV": 0.09, "onset_of_direct_absorption_at_10_per_μm_eV": 6.48, "direct_absorption_at_589_nm_per_μm": 0, "efficiency_of_an_ideal_solar_cell_0.5_μm_thick_by_direct_absorption_percent": 0.0}, "ground_state": {"method": "r²SCAN+rVV10", "program": "dft", "energy_above_hull_meV_per_atom": 47, "magnetic_order": "none"}, "notes_on_the_results": {"notes": ["Every transition is moved up by 0.78 eV, which makes the least direct gap 5.65 eV, as in HSE06. That is also its band gap, to within 0.02 eV.", "The transition across r²SCAN+rVV10's least direct gap, at Γ, is allowed: its Kane energy 2|p|²/m is 1.43 eV, as a mean over polarisations (4.3 along a, 0.00 along b and 0.00 along c).", "Some polarisation reaches 1 per μm at 5.66 eV, and at 6.09 eV all of them do, a spread of 0.42 eV. By axis, it is first reached at 5.66 eV along a, 6.09 eV along b and 6.08 eV along c.", "Up to 13 eV, the mean ε₂, smoothed by 0.1 eV, has peaks of 1.6 at 7.2 eV, 2.5 at 8.4 eV and 7.7 at 10.5 eV.", "Spin–orbit coupling, which is left out, narrows the band gap by 0.07 eV, and may move the onsets by as much.", "The onsets share the error of HSE06's gap. In our tests on crystals other than halides to which it gave 4 to 6 eV, HSE06 missed 14 measured band gaps by 0.4 eV on average, nearly always too narrow, and 28 edges of absorption by as much, either way.", "The remaining notes are on the crystal's structure and ground state.", "The crystal's relaxation began in space group P2_1/m with 10 atoms in the primitive cell, and ended within 0.03 Å of the higher symmetry of space group Pmmn."]}, "run_times": {"this_property": ["HSE06 single point with band energies (10 atoms, 36 k-points, bands at 8 k-points): 12 s on 16 vCPUs (Intel Xeon).", "r²SCAN+rVV10 single point with independent-particle optics (10 atoms, 96 k-points, 48-point k-mesh for the optics, 62 bands, k·p interpolation between the k-points): 50 s on 4 vCPUs (Intel Xeon).", "r²SCAN+rVV10 single point with independent-particle optics (10 atoms, 96 k-points, 1 k-point for the optics, 22 empty bands): 30 s on 4 vCPUs (Intel Xeon).", "Together these used 8.5 vCPU-minutes."]}}